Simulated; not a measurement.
{"formula": "Cu2InAlSe4", "space_group": "I-42m", "property": "point defect", "of": {"defect": "Cu vacancy"}, "method": {"name": "DD-RSH-CAM supercell at one k-point, with the atoms held where r²SCAN left them after a search in PBEsol, and corrected for its size", "program": "VASP 6.6.1, with our DFT code for the band gap and the permittivities, and pydefect 0.10.1 for the correction"}, "notes": ["Those differ slightly, which adds to the error of any difference between the runs, and can by itself fail a check.", "A shallow level's depth isn't the hybrid's own, since the model takes its mass and permittivity from the study in r²SCAN.", "The remaining notes are on the crystal's structure and ground state.", "r²SCAN puts Cu's and Ag's filled d levels too high, so such a compound's gap is typically 0.6 to 1.1 eV too narrow, and can close."], "caution": "Some of these results are doubtful; see the notes after them.", "structure": {"cell": {"a": 5.694, "c": 11.354}, "sites": [["Cu", "4d", 0, 0.5, 0.25], ["In", "2a", 0, 0, 0], ["Al", "2b", 0, 0, 0.5], ["Se", "8i", 0.2341, 0.2341, 0.3673]], "relaxed_in": "r²SCAN", "starting_structure": "a calculated one from the Alexandria database"}, "values": {"host_band_gap_eV": 1.69, "stable_charges": [0, -1], "transition_levels": [{"charges": "0/-1", "above_valence_band_eV": 0.08, "below_conduction_band_eV": 1.61, "kind": "shallow acceptor"}]}, "ground_state": {"method": "r²SCAN", "program": "our DFT code", "energy_above_hull_meV_per_atom": 5, "magnetic_order": "none"}, "notes_on_the_results": {"notes": ["Charges from +1 to −1 were calculated, in a supercell of 48 atoms whose images lie 10.6 Å apart. There, at one mean-value k-point, away from Γ, VASP relaxed six defect structures with PBEsol, and then, with r²SCAN, the best at each charge that the defect held. A relaxation stops, often at its first step in the second functional, once it is predicted to gain under 4 meV more in the first or 8 meV in the second, and that gain is counted. One that runs out of steps may have up to 50 meV left. The size correction (after Kumagai and Oba) uses a static permittivity of 9.9 to 10.8 by axis, from our DFT code's perturbation theory with r²SCAN. That functional gives this crystal a direct gap of only 0.43 eV, so the permittivity is a rough one, from a coarse k-mesh that avoids the points of high symmetry.", "VASP then ran DD-RSH-CAM on two of the defect's structures and on the perfect cell, with the atoms held. Those are the states that were stable in r²SCAN or might become so, and the hybrid hasn't tested any other charge. The valence-band top is the perfect cell's highest level, moved by r²SCAN's step from its k-point to the true top, and the gap of 1.7 eV is DD-RSH-CAM's by our DFT code. DD-RSH-CAM's share of exact exchange falls from 100% at short range to 11% at long range, which is the inverse of the crystal's electronic permittivity, and is half way between at 0.4 Å. In our tests DD-RSH-CAM gives Cu₂O its measured gap, but makes those of CuCl, CuBr and CuI 0.5 to 0.8 eV too wide.", "As the Fermi level rises through the gap, the defect's charge goes from 0 to −1. (0/−1) is shallow: no deeper state of its hole was found, and a hydrogen-like model with a calculated band mass of 0.65 free-electron masses binds it by roughly 0.08 eV. No positive state was found to be stable in the gap.", "Counting from the valence-band top, the study from r²SCAN's energies, in HSE06's gap of 1.2 eV, has (0/−1) shallow, about 0.08 eV from the valence-band top by a hydrogen-like model.", "At a charge of −1, its 4 nearest Se (at first 2.42 Å away) move about 0.1 Å inwards.", "In DD-RSH-CAM some of the charge is in a band at a charge of 0, so that state is left out.", "These further numbers aren't settled. A state at a charge of 0 isn't counted, since some of the charge is in a band. If it is counted, then by DD-RSH-CAM's own states, at 0 and −1, (0/−1) lies 0.30 eV above the valence-band top. The energy of so spread a hole depends on the cell. At its one k-point, the perfect crystal's highest filled level lies 0.09 eV below the valence-band top, and the hole gains up to 0.20 eV by exchange with itself.", "Another form of this crystal is 1 meV per atom lower, so this one may be unstable to a distortion that this supercell can't hold."], "on_the_method": {"known_error": "This sort of defect wasn't checked systematically, but donors' levels deeper than 0.1 eV were 0.4 eV from measured ones on average, and anion vacancies' 0.2 eV."}}, "run_times": {"this_property": ["Our DFT code, r²SCAN DFPT permittivity and Born charges with their ground state (8 atoms, 200 k-points, further k-points of its own for the field's response): 39 s on 16 vCPUs (AMD EPYC).", "Our DFT code, RPA@r²SCAN dielectric matrix at one q-point with its ground state (8 atoms, 4 k-points, 768 empty bands, 150 eV screening cutoff): 19 s on 16 vCPUs (Intel Xeon).", "Our DFT code, DD-RSH-CAM single point (8 atoms, 75 k-points): 1.9 min on 16 vCPUs (Intel Xeon).", "Our DFT code, DD-RSH-CAM's screened stand-in single point with band energies (8 atoms, 75 k-points, bands at 1 k-point): 47 s on 16 vCPUs (Intel Xeon).", "Our DFT code, r²SCAN single point (8 atoms, 75 k-points): 9 s on 4 vCPUs (Intel Xeon).", "Our DFT code, HSE06 single point with band energies (8 atoms, 75 k-points, bands at 1 k-point): 45 s on 16 vCPUs (Intel Xeon).", "Our DFT code, r²SCAN single point with band energies (8 atoms, 5×5×5 k-mesh, bands at 4 k-points): 9 s on 4 vCPUs (Intel Xeon).", "Our DFT code, r²SCAN DFPT permittivity and Born charges with their ground state (8 atoms, 75 k-points): 17 min on 4 vCPUs (Intel Xeon).", "Our DFT code, r²SCAN DFPT Γ-point phonons with their ground state (8 atoms, 75 k-points): 16 min on 16 vCPUs (Intel Xeon).", "pydefect, finite-size charge corrections, 6 runs: 2 to 3 s each on 4 vCPUs, summing to 15 s.", "Its runs, timed or not, include those on the perfect crystal, and the semilocal search for the defect's structures."]}}